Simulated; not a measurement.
{"formula": "Ti4MoSe4", "space_group": "I4/m", "property": "optical response and colour of a metal", "method": {"name": "r²SCAN", "program": "dft", "known_error": "In our tests on 21 metals, its reflectance near 633 nm missed the measured one by 4 percentage points in the median, but by 19 to 28 in copper, TiN and AuAl₂, and in an earlier test by 38 in VN."}, "notes": ["The spectrum is that of independent particles, without local fields or spin–orbit coupling. The free electrons' damping isn't calculated, but taken as 0.1 eV. The transitions between bands are smeared by 0.1 eV, and their lifetimes, which would smooth peaks and dips, are left out.", "A reflectance is a flat surface's at normal incidence, and the colour is that of its mirror reflection in daylight. They and ε are means over polarisations. The film is free-standing and has that mean ε, and the sunlight is AM1.5G. The sphere is far smaller than the wavelength, and a value for a range is a mean over photon energy.", "The lowest plasmon is taken as the first energy at which ε₁ rises through zero with an ε₂ under 2, or under 5 if that zero is sharp. The strongest peak of energy loss can lie far higher. Over 8 eV ε₁ often grazes zero, so the plasmon can be many eV wide, and another zero could have counted. Its energy hasn't been tested against measurement."], "values": {"unscreened_plasma_energy_of_free_electrons_eV": 2.43, "least_unscreened_plasma_energy_over_polarisations_eV": 2.33, "polarisation_of_plasmon_and_onset": "along c", "lowest_plasmon_eV": 21.43, "interband_onset_eV": null, "reflectance_percent": {"450 nm": 43, "550 nm": 52, "633 nm": 52, "650 nm": 52}, "permittivity_at_633_nm": {"ε1": 1.3, "ε2": 19}, "interband_ε2": {"0.5 eV": 56, "0.75 eV": 38, "1 eV": 31, "1.25 eV": 25, "1.5 eV": 22, "2 eV": 19, "3 eV": 11, "5 eV": 6.9}, "colour_CIELAB": {"L*": 77, "a*": -1, "b*": 8, "C*": 8}, "sunlight_absorbed_by_an_opaque_piece_percent": 47, "daylight_through_a_10_nm_film_percent": 28, "width_of_hyperbolic_range_eV": 0.0, "absorption_of_a_small_sphere_in_water_um2_per_um3": {"400 to 700 nm": 18, "700 to 1350 nm": 5.6}, "mean_interband_ε2_from_800_to_2500_nm": 32}, "structure": {"cell": {"a": 9.635, "c": 3.483}, "sites": [["Ti", "8h", 0.3098, 0.379, 0], ["Mo", "2a", 0, 0, 0], ["Se", "8h", 0.0604, 0.2752, 0]], "relaxed_in": "r²SCAN", "starting_structure": "a calculated one, made by putting other elements into a structure from the Materials Project or the Crystallography Open Database and relaxing it with the learned potential PET-OMat"}, "ground_state": {"method": "r²SCAN", "program": "dft", "energy_above_hull_meV_per_atom": 20, "magnetic_order": "none"}, "notes_on_the_results": {"notes": ["The free electrons' plasma energy is 2.43 eV (2.3 across c and 2.6 along c). The plasmon is given for light polarised along c, where the crystal conducts best. That polarisation's ε₁ first rises through zero at 0.27 eV, but with an ε₂ of 95 that is too damped to count as a plasmon. The lowest zero that is sharp, or has little loss, is the plasmon at 21.43 eV.", "Up to 8 eV, the mean ε₂ of the transitions between bands has a local peak of 8.1 at 5.8 eV. For light polarised along c, the ε₂ of the transitions between bands is already over 1 at 0.3 eV, the lowest energy that is looked at, so no onset is given. A clear window, in which it stays under 1 just above the plasmon, is looked for only where the plasmon lies under 5 eV.", "At 633 nm, by axis, ε is 3.2 + 19i across c and −2.3 + 20i along c. Depending on the polarisation, it reflects 50% across c and 56% along c, a contrast of 6 points.", "The absorption of a small sphere of it in water has no strong, clear peak between 0.5 and 5 eV, but rises to 43 μm² per μm³ by 5 eV. The sphere's plasmon needs ε₁ near −3.5 and a small ε₂.", "From 2.58 eV to 3.51 eV, ε₁ is negative for one polarisation and positive for another, and that is the widest of several such stretches. But to count as hyperbolic it has to be larger in size than ε₂ in both, and no such range is 0.05 eV wide. Within that stretch it comes nearest at 3.40 eV, where ε is 1.5 + 8.6i across c and −1.3 + 6.9i along c."]}, "run_times": {"this_property": ["r²SCAN single point with independent-particle optics (9 atoms, 375 k-points, 73 empty bands, k·p interpolation between the k-points): 26 min on 4 vCPUs (Intel Xeon 6975P-C)."]}}